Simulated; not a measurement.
{"material": "amorphous BeO on monolayer MoS₂", "family": "amorphous insulators on monolayer channels", "design": {"channel": "MoS2", "host": "Be", "guest": null, "share": 0.3, "nitrogen": 0}, "what": "one periodic stack of amorphous BeO and monolayer MoS₂, with two interfaces", "formula": "Be84Mo12H8O88S24", "method": "A stack is periodic, with one perfect trigonal prismatic sheet of 12 formula units between the two faces of a film of the insulator. The film was melted and quenched alone by the learned potential PET-MAD, with every mass set to 25 u, and four hydrogens on each face, which extra anions balance (two H₂O in an oxide). Restraints kept it within 21 Å, the anions apart, and each hydrogen on an anion near its face. That potential, with D3's dispersion, laid the sheet on the film and set the stack's height. Then r²SCAN+rVV10 relaxed its atoms for up to about eight steps at Γ, and r²SCAN at one other k-point lined up the sheet and the film's middle by the potentials at their atoms. The insulator's edges are medians over 6 cells of the glass alone, which PET-MAD quenched and r²SCAN relaxed. They are from PBE0 with 1/ε∞ of exact exchange, in one snapshot of PET-MAD's zero-point and 300 K vibrations. The sheet is cut from the 2H crystal, as r²SCAN+rVV10 relaxes that. Its edges are the free sheet's in HSE06, each moved as spin–orbit coupling moves r²SCAN's. The code is our DFT code, but for the crystal, the spin–orbit shifts and the glass's ε∞, which are VASP's.", "check_against_measurements": {"summary": "This method failed its check, against 20 barriers for holes by photoemission on MoS₂ and WS₂ of one or more layers. A change of insulator was 1.31 eV off (root mean square), where 0.5 was allowed and predicting no change gives 1.28. The values were 1.0 eV off, and the worst, one each of TiO₂ and ZnO, 2.5 eV. Three changes of channel on silica were 0.95 eV off, against 0.57. Six conduction edges by internal photoemission were from 0.4 eV too low to 1.4 eV too high. These figures are from before hydrogen was tethered to the anions in the melt. The channel's gap, which the barrier for electrons subtracts, is unchecked, as are the density, the permittivity and the bonds.", "properties": {}}, "caveats": ["The barriers rest on the dipoles of the film's faces, which the potential and the assumed amount of hydrogen set, and the standard errors leave that out. The potential feels no long-range field, and nothing keeps a film unpolarised. So a stack's barriers are for the film's middle, between faces whose own can differ by 2 eV. An insulator that is grown on a sheet may meet it quite differently, and its screening of the sheet's gap isn't included.", "A stack has a gap if r²SCAN gives it over 0.3 eV at its one k-point. The others are averaged in, and the mean is unsound if they are the majority.", "By our own rule, a cell is partly crystallised if its cations' strongest Bragg peak is over half a perfect crystal's. Glassy ones have 0.15 to 0.4 of it, and some lie between.", "The hybrid's gaps of these glasses can miss those of real films by about 2 eV either way. Silica's is 9.9 eV against a measured 8.9 (Afanas'ev and Stesmans, 2000).", "The quick quench leaves defects in some films, such as molecules of water, or silicon with under four anions."], "this_stack": {"electron_barrier_ev": 4.039, "hole_barrier_ev": 2.208, "r2scan_gap_at_one_k_point_ev": 1.678}, "mean_of_all_stacks": {"electron_barrier_ev": 4.102, "hole_barrier_ev": 2.145, "percent_with_a_gap": 100.0}, "partly_crystallised": false, "strongest_bragg_peak_of_the_cations": 0.136, "closest_pair_across_without_hydrogen": {"atoms": "S–Be", "angstrom": 2.48}, "hydrogens_on_no_anion": 0, "oxygens_with_two_or_more_hydrogens": 0, "quench_ps": 15.3, "structure_from_learned_potential": {"lattice_angstrom": [[11.0, 0.0, 0.0], [-5.5, 9.526, 0.0], [0.0, 0.0, 23.233]], "sites_fractional": [["Mo", 0.1935, 0.6824, 0.0566], ["S", 0.8606, 0.35, 0.9892], ["S", 0.8586, 0.3497, 0.1227], ["Mo", 0.3589, 0.0158, 0.0562], ["S", 0.0266, 0.6839, 0.9904], ["S", 0.0262, 0.6827, 0.1228], ["Mo", 0.1926, 0.1825, 0.0565], ["S", 0.8597, 0.8496, 0.9892], ["S", 0.859, 0.8492, 0.1232], ["Mo", 0.3604, 0.5155, 0.0567], ["S", 0.0261, 0.1824, 0.9894], ["S", 0.0251, 0.1815, 0.1236], ["Mo", 0.5264, 0.8495, 0.0558], ["S", 0.1942, 0.5137, 0.9909], ["S", 0.1928, 0.5157, 0.124], ["Mo", 0.5263, 0.3503, 0.0559], ["S", 0.1931, 0.0167, 0.9895], ["S", 0.193, 0.017, 0.123], ["Mo", 0.6933, 0.6827, 0.0558], ["S", 0.3587, 0.3489, 0.9894], ["S", 0.3596, 0.3495, 0.1232], ["Mo", 0.8586, 0.0152, 0.0562], ["S", 0.526, 0.6818, 0.9891], ["S", 0.5276, 0.6838, 0.1224], ["Mo", 0.6939, 0.1822, 0.0556], ["S", 0.359, 0.849, 0.9892], ["S", 0.36, 0.85, 0.1231], ["Mo", 0.8588, 0.5161, 0.0561], ["S", 0.5262, 0.1826, 0.9889], ["S", 0.5283, 0.184, 0.1215], ["Mo", 0.0263, 0.8503, 0.0564], ["S", 0.6928, 0.5163, 0.9886], ["S", 0.6931, 0.5172, 0.123], ["Mo", 0.0256, 0.3483, 0.0568], ["S", 0.693, 0.0153, 0.9887], ["S", 0.6921, 0.016, 0.1229], ["Be", 0.976, 0.0114, 0.6395], ["O", 0.826, 0.7599, 0.5044], ["Be", 0.9983, 0.2489, 0.5967], ["O", 0.3627, 0.3757, 0.8405], ["O", 0.5259, 0.0981, 0.2562], ["O", 0.2058, 0.9353, 0.4207], ["Be", 0.9766, 0.5569, 0.8495], ["O", 0.6054, 0.9287, 0.295], ["Be", 0.0925, 0.1415, 0.5361], ["O", 0.9686, 0.7254, 0.2446], ["O", 0.8539, 0.546, 0.5273], ["O", 0.3488, 0.6144, 0.8406], ["O", 0.1838, 0.1475, 0.7882], ["O", 0.8207, 0.8251, 0.7976], ["Be", 0.4555, 0.2621, 0.6742], ["Be", 0.4079, 0.7375, 0.7969], ["O", 0.8794, 0.0723, 0.3348], ["Be", 0.4022, 0.4147, 0.59], ["Be", 0.1905, 0.5128, 0.8434], ["O", 0.4276, 0.5543, 0.4509], ["O", 0.3272, 0.9127, 0.5913], ["O", 0.3263, 0.1088, 0.3362], ["O", 0.5715, 0.8223, 0.7925], ["Be", 0.9642, 0.2561, 0.4775], ["Be", 0.541, 0.0934, 0.7167], ["Be", 0.1618, 0.0772, 0.3277], ["Be", 0.6838, 0.4269, 0.2982], ["O", 0.3802, 0.8793, 0.3675], ["Be", 0.4287, 0.2648, 0.5428], ["O", 0.3562, 0.1, 0.5142], ["O", 0.3747, 0.2773, 0.428], ["O", 0.8965, 0.6382, 0.8596], ["Be", 0.227, 0.7234, 0.3629], ["Be", 0.3697, 0.6068, 0.5026], ["O", 0.8523, 0.9074, 0.4079], ["Be", 0.6216, 0.37, 0.7415], ["Be", 0.7438, 0.6738, 0.3363], ["O", 0.949, 0.7062, 0.7513], ["Be", 0.0608, 0.8334, 0.377], ["Be", 0.1402, 0.5236, 0.5747], ["O", 0.2924, 0.11, 0.6794], ["Be", 0.9284, 0.7021, 0.501], ["Be", 0.9466, 0.5512, 0.7453], ["Be", 0.3964, 0.4079, 0.4677], ["O", 0.7702, 0.2472, 0.372], ["Be", 0.1812, 0.0691, 0.7328], ["Be", 0.5599, 0.2408, 0.2321], ["O", 0.8549, 0.3981, 0.6252], ["O", 0.5003, 0.96, 0.5049], ["Be", 0.5158, 0.1581, 0.8142], ["Be", 0.9604, 0.0794, 0.3956], ["O", 0.3406, 0.3576, 0.321], ["O", 0.3485, 0.7051, 0.651], ["Be", 0.5349, 0.0054, 0.4421], ["O", 0.8834, 0.1323, 0.4371], ["Be", 0.2059, 0.0226, 0.82], ["Be", 0.1797, 0.2969, 0.3327], ["O", 0.965, 0.4828, 0.2808], ["O", 0.2036, 0.9416, 0.7633], ["Be", 0.4289, 0.536, 0.8402], ["Be", 0.8192, 0.6228, 0.7037], ["O", 0.4113, 0.2804, 0.61], ["Be", 0.9924, 0.4152, 0.6643], ["O", 0.6773, 0.6278, 0.3989], ["O", 0.7977, 0.0261, 0.7438], ["O", 0.0093, 0.2183, 0.5336], ["Be", 0.2559, 0.1609, 0.6246], ["Be", 0.652, 0.979, 0.775], ["O", 0.4578, 0.5397, 0.629], ["Be", 0.4413, 0.8716, 0.6391], ["Be", 0.408, 0.9998, 0.5374], ["O", 0.5812, 0.3518, 0.3502], ["Be", 0.6467, 0.0693, 0.2671], ["O", 0.2357, 0.943, 0.2499], ["O", 0.5957, 0.9291, 0.613], ["O", 0.7797, 0.4677, 0.72], ["O", 0.4759, 0.6561, 0.2596], ["Be", 0.288, 0.8729, 0.7377], ["Be", 0.8362, 0.7711, 0.437], ["O", 0.0606, 0.9073, 0.8506], ["O", 0.1238, 0.3667, 0.8127], ["Be", 0.1818, 0.788, 0.5652], ["Be", 0.525, 0.8818, 0.3561], ["O", 0.508, 0.4002, 0.7113], ["O", 0.2103, 0.5383, 0.5157], ["Be", 0.4633, 0.2066, 0.4638], ["O", 0.0313, 0.9237, 0.3279], ["O", 0.8924, 0.1122, 0.6377], ["O", 0.7213, 0.926, 0.5147], ["Be", 0.9246, 0.1996, 0.294], ["O", 0.8073, 0.1972, 0.2565], ["O", 0.1264, 0.1676, 0.3782], ["O", 0.1622, 0.1565, 0.266], ["Be", 0.8777, 0.1504, 0.7023], ["Be", 0.7506, 0.9728, 0.6151], ["O", 0.8287, 0.8751, 0.6072], ["O", 0.9449, 0.3024, 0.717], ["Be", 0.5367, 0.6376, 0.4045], ["O", 0.5723, 0.3156, 0.8041], ["Be", 0.3497, 0.0023, 0.3815], ["Be", 0.0954, 0.4788, 0.3025], ["O", 0.4661, 0.7123, 0.5475], ["Be", 0.2381, 0.6594, 0.7008], ["O", 0.1696, 0.671, 0.429], ["Be", 0.6589, 0.7408, 0.8022], ["Be", 0.8767, 0.9405, 0.7515], ["Be", 0.7916, 0.8494, 0.5392], ["Be", 0.8598, 0.3686, 0.4147], ["Be", 0.2107, 0.1715, 0.4317], ["Be", 0.6094, 0.7898, 0.294], ["O", 0.0717, 0.3291, 0.3072], ["Be", 0.7464, 0.3568, 0.6711], ["Be", 0.0567, 0.679, 0.6501], ["O", 0.9004, 0.6618, 0.6371], ["Be", 0.957, 0.6181, 0.2964], ["Be", 0.7616, 0.9687, 0.4495], ["Be", 0.4113, 0.2817, 0.3573], ["Be", 0.2943, 0.9629, 0.6529], ["Be", 0.4299, 0.6588, 0.6101], ["Be", 0.8342, 0.3501, 0.2561], ["O", 0.417, 0.961, 0.6911], ["Be", 0.5116, 0.4143, 0.8165], ["O", 0.985, 0.395, 0.4521], ["O", 0.0968, 0.7419, 0.3326], ["Be", 0.3237, 0.2753, 0.2642], ["O", 0.7521, 0.4183, 0.4297], ["Be", 0.6374, 0.2597, 0.3871], ["O", 0.5909, 0.2362, 0.6871], ["O", 0.0916, 0.6356, 0.5884], ["Be", 0.0023, 0.3656, 0.7771], ["O", 0.0055, 0.9663, 0.7057], ["Be", 0.0656, 0.847, 0.7228], ["Be", 0.3765, 0.0825, 0.2707], ["O", 0.1559, 0.8295, 0.6734], ["Be", 0.1221, 0.5369, 0.463], ["Be", 0.8996, 0.5388, 0.5892], ["O", 0.9555, 0.4694, 0.7974], ["Be", 0.1939, 0.9871, 0.4871], ["O", 0.7537, 0.7905, 0.3002], ["O", 0.2351, 0.6029, 0.3239], ["O", 0.5821, 0.0786, 0.7789], ["O", 0.1275, 0.0849, 0.4833], ["O", 0.1086, 0.5719, 0.8804], ["O", 0.0666, 0.5712, 0.6957], ["Be", 0.2166, 0.2903, 0.8121], ["Be", 0.0914, 0.8424, 0.2828], ["Be", 0.8698, 0.9194, 0.3341], ["Be", 0.126, 0.7761, 0.4498], ["Be", 0.7054, 0.4975, 0.3871], ["O", 0.7042, 0.6617, 0.6847], ["Be", 0.3829, 0.6341, 0.3141], ["Be", 0.8071, 0.7345, 0.6346], ["O", 0.5781, 0.5834, 0.8185], ["O", 0.3527, 0.3607, 0.5292], ["O", 0.3687, 0.0794, 0.8485], ["O", 0.6408, 0.9764, 0.4082], ["O", 0.1132, 0.8238, 0.5156], ["O", 0.9591, 0.7333, 0.4278], ["Be", 0.5519, 0.5388, 0.6792], ["Be", 0.5669, 0.8798, 0.5408], ["O", 0.5698, 0.3264, 0.5083], ["O", 0.4191, 0.2364, 0.2352], ["O", 0.1117, 0.1012, 0.5997], ["O", 0.2934, 0.7421, 0.7588], ["Be", 0.7244, 0.432, 0.4956], ["Be", 0.7796, 0.1111, 0.3808], ["O", 0.0895, 0.3997, 0.6176], ["O", 0.5079, 0.719, 0.3578], ["O", 0.5078, 0.1281, 0.4187], ["Be", 0.9251, 0.7682, 0.8148], ["O", 0.705, 0.3695, 0.2433], ["O", 0.7961, 0.5679, 0.3254], ["H", 0.1282, 0.0934, 0.2338], ["H", 0.8874, 0.736, 0.2403], ["H", 0.2554, 0.8926, 0.2212], ["H", 0.4495, 0.6647, 0.2213], ["H", 0.9031, 0.6716, 0.8983], ["H", 0.3781, 0.137, 0.8813], ["H", 0.0177, 0.9484, 0.8734], ["H", 0.1674, 0.6514, 0.904]]}, "structure_after_r2scan": {"lattice_angstrom": [[11.0, 0.0, 0.0], [-5.5, 9.526, 0.0], [0.0, 0.0, 23.233]], "sites_fractional": [["Mo", 0.2477, 0.7341, 0.0574], ["S", 0.9129, 0.4001, 0.9913], ["S", 0.913, 0.4001, 0.1258], ["Mo", 0.4123, 0.0664, 0.0571], ["S", 0.0796, 0.7336, 0.9908], ["S", 0.082, 0.7348, 0.1246], ["Mo", 0.2474, 0.2352, 0.0576], ["S", 0.9133, 0.9009, 0.9904], ["S", 0.915, 0.9016, 0.1253], ["Mo", 0.4152, 0.5679, 0.0583], ["S", 0.0803, 0.2351, 0.9905], ["S", 0.0802, 0.2339, 0.1253], ["Mo", 0.5805, 0.9012, 0.0571], ["S", 0.2489, 0.566, 0.9919], ["S", 0.2477, 0.5682, 0.1255], ["Mo", 0.5801, 0.4013, 0.0583], ["S", 0.2465, 0.0685, 0.9899], ["S", 0.2463, 0.0677, 0.1241], ["Mo", 0.7478, 0.7345, 0.0581], ["S", 0.4149, 0.4019, 0.9907], ["S", 0.4135, 0.4014, 0.1256], ["Mo", 0.9137, 0.0676, 0.0577], ["S", 0.5812, 0.7339, 0.9904], ["S", 0.5821, 0.7363, 0.1248], ["Mo", 0.747, 0.2334, 0.058], ["S", 0.4135, 0.9004, 0.9897], ["S", 0.4135, 0.9006, 0.1246], ["Mo", 0.9133, 0.567, 0.0585], ["S", 0.5804, 0.2346, 0.9905], ["S", 0.5784, 0.232, 0.1237], ["Mo", 0.0806, 0.9012, 0.0573], ["S", 0.7467, 0.5673, 0.9913], ["S", 0.7469, 0.5678, 0.1258], ["Mo", 0.0801, 0.4006, 0.0584], ["S", 0.7476, 0.068, 0.9902], ["S", 0.7463, 0.066, 0.1249], ["Be", 0.9649, 0.0016, 0.6402], ["O", 0.8332, 0.7645, 0.507], ["Be", 0.9858, 0.239, 0.5967], ["O", 0.352, 0.3623, 0.8425], ["O", 0.5158, 0.0899, 0.2533], ["O", 0.1983, 0.9289, 0.4196], ["Be", 0.9699, 0.5455, 0.8509], ["O", 0.5959, 0.9211, 0.2933], ["Be", 0.0787, 0.1293, 0.5356], ["O", 0.9549, 0.7161, 0.2425], ["O", 0.8415, 0.5363, 0.5266], ["O", 0.3395, 0.6009, 0.8425], ["O", 0.175, 0.1352, 0.7887], ["O", 0.8116, 0.8148, 0.7993], ["Be", 0.4427, 0.2506, 0.6744], ["Be", 0.399, 0.723, 0.7986], ["O", 0.8688, 0.0633, 0.3336], ["Be", 0.3929, 0.4053, 0.5899], ["Be", 0.1812, 0.4985, 0.8447], ["O", 0.4074, 0.5431, 0.4494], ["O", 0.3199, 0.903, 0.5922], ["O", 0.3156, 0.0991, 0.334], ["O", 0.5618, 0.8083, 0.7935], ["Be", 0.9524, 0.2471, 0.477], ["Be", 0.5296, 0.0808, 0.7164], ["Be", 0.1511, 0.0679, 0.3259], ["Be", 0.6738, 0.4185, 0.2964], ["O", 0.3684, 0.8702, 0.3643], ["Be", 0.4206, 0.2566, 0.5423], ["O", 0.3463, 0.0899, 0.5142], ["O", 0.3647, 0.2678, 0.4271], ["O", 0.8921, 0.6287, 0.8606], ["Be", 0.2173, 0.7142, 0.3606], ["Be", 0.3556, 0.5968, 0.5024], ["O", 0.8442, 0.9004, 0.4074], ["Be", 0.609, 0.3582, 0.7423], ["Be", 0.7243, 0.6592, 0.3361], ["O", 0.9382, 0.6956, 0.7512], ["Be", 0.053, 0.8244, 0.3751], ["Be", 0.1257, 0.513, 0.5746], ["O", 0.2811, 0.1001, 0.6796], ["Be", 0.9236, 0.6928, 0.5024], ["Be", 0.9364, 0.5416, 0.7459], ["Be", 0.3845, 0.3994, 0.4665], ["O", 0.7594, 0.2369, 0.3701], ["Be", 0.1696, 0.0584, 0.7324], ["Be", 0.5505, 0.2339, 0.2296], ["O", 0.8412, 0.3859, 0.6253], ["O", 0.4904, 0.9509, 0.5046], ["Be", 0.5059, 0.1457, 0.8151], ["Be", 0.9506, 0.0739, 0.3937], ["O", 0.3297, 0.3475, 0.319], ["O", 0.3362, 0.6948, 0.6517], ["Be", 0.5264, 0.9973, 0.442], ["O", 0.8721, 0.1232, 0.4363], ["Be", 0.1961, 0.0097, 0.8196], ["Be", 0.171, 0.291, 0.3329], ["O", 0.9542, 0.4737, 0.2795], ["O", 0.1936, 0.9276, 0.7623], ["Be", 0.4195, 0.5226, 0.8421], ["Be", 0.8049, 0.61, 0.7044], ["O", 0.4003, 0.2697, 0.61], ["Be", 0.9803, 0.4057, 0.6643], ["O", 0.6432, 0.598, 0.3936], ["O", 0.786, 0.0145, 0.7442], ["O", 0.9958, 0.2073, 0.5335], ["Be", 0.2446, 0.1487, 0.6239], ["Be", 0.6405, 0.9648, 0.7757], ["O", 0.4459, 0.5288, 0.63], ["Be", 0.4274, 0.8614, 0.6382], ["Be", 0.3983, 0.9903, 0.5378], ["O", 0.57, 0.3367, 0.3472], ["Be", 0.6372, 0.0617, 0.2654], ["O", 0.2241, 0.9325, 0.247], ["O", 0.5834, 0.9198, 0.6138], ["O", 0.7674, 0.4555, 0.7212], ["O", 0.4665, 0.6478, 0.2567], ["Be", 0.2931, 0.8698, 0.7451], ["Be", 0.8579, 0.7909, 0.4421], ["O", 0.0522, 0.8968, 0.8512], ["O", 0.1148, 0.3551, 0.8122], ["Be", 0.171, 0.7789, 0.5672], ["Be", 0.5125, 0.8722, 0.3541], ["O", 0.4956, 0.388, 0.712], ["O", 0.1963, 0.5293, 0.5158], ["Be", 0.4538, 0.1965, 0.4632], ["O", 0.0217, 0.9145, 0.3265], ["O", 0.8814, 0.1028, 0.6386], ["O", 0.7082, 0.9124, 0.5136], ["Be", 0.9144, 0.1905, 0.2925], ["O", 0.798, 0.1891, 0.2544], ["O", 0.1165, 0.1592, 0.3772], ["O", 0.1504, 0.1438, 0.2635], ["Be", 0.8665, 0.1403, 0.7031], ["Be", 0.7371, 0.9623, 0.6181], ["O", 0.8129, 0.8638, 0.6092], ["O", 0.9329, 0.2927, 0.7175], ["Be", 0.5157, 0.6213, 0.4017], ["O", 0.5619, 0.3034, 0.8051], ["Be", 0.3399, 0.9933, 0.3797], ["Be", 0.0843, 0.4691, 0.3008], ["O", 0.4535, 0.7009, 0.548], ["Be", 0.2268, 0.6506, 0.7014], ["O", 0.1619, 0.663, 0.4277], ["Be", 0.6496, 0.7281, 0.8035], ["Be", 0.8658, 0.929, 0.7523], ["Be", 0.7821, 0.8426, 0.5408], ["Be", 0.8484, 0.3594, 0.4128], ["Be", 0.2007, 0.161, 0.4307], ["Be", 0.5991, 0.7814, 0.2928], ["O", 0.0618, 0.3196, 0.306], ["Be", 0.7342, 0.3451, 0.6718], ["Be", 0.0393, 0.6676, 0.6492], ["O", 0.879, 0.6448, 0.6371], ["Be", 0.9444, 0.608, 0.2951], ["Be", 0.7491, 0.9584, 0.449], ["Be", 0.4014, 0.2719, 0.3556], ["Be", 0.2788, 0.9496, 0.654], ["Be", 0.418, 0.6482, 0.611], ["Be", 0.8241, 0.3417, 0.2545], ["O", 0.4018, 0.9478, 0.6927], ["Be", 0.5013, 0.4012, 0.8192], ["O", 0.9738, 0.386, 0.4506], ["O", 0.0858, 0.7321, 0.3307], ["Be", 0.3114, 0.2647, 0.2622], ["O", 0.741, 0.4093, 0.4279], ["Be", 0.6254, 0.247, 0.3845], ["O", 0.5785, 0.2237, 0.6877], ["O", 0.0763, 0.6243, 0.5884], ["Be", 0.9935, 0.3561, 0.7772], ["O", 0.994, 0.9577, 0.7067], ["Be", 0.0548, 0.835, 0.7212], ["Be", 0.3659, 0.0732, 0.2683], ["O", 0.1322, 0.8222, 0.6669], ["Be", 0.1112, 0.5282, 0.4619], ["Be", 0.8831, 0.5255, 0.589], ["O", 0.9481, 0.4608, 0.798], ["Be", 0.1861, 0.9788, 0.4868], ["O", 0.742, 0.7802, 0.3], ["O", 0.2243, 0.5938, 0.321], ["O", 0.5678, 0.0629, 0.7792], ["O", 0.1172, 0.0753, 0.4827], ["O", 0.0985, 0.5544, 0.8829], ["O", 0.0554, 0.5635, 0.6959], ["Be", 0.2069, 0.2777, 0.8128], ["Be", 0.0792, 0.8324, 0.2807], ["Be", 0.8589, 0.9092, 0.3331], ["Be", 0.1216, 0.7698, 0.449], ["Be", 0.688, 0.4832, 0.3851], ["O", 0.6904, 0.6519, 0.6878], ["Be", 0.3719, 0.6254, 0.311], ["Be", 0.7906, 0.7229, 0.6364], ["O", 0.5692, 0.5705, 0.8209], ["O", 0.3471, 0.3544, 0.5287], ["O", 0.3578, 0.0641, 0.8484], ["O", 0.6291, 0.9661, 0.4073], ["O", 0.1081, 0.815, 0.5153], ["O", 0.9543, 0.7296, 0.4275], ["Be", 0.5388, 0.5272, 0.6806], ["Be", 0.5549, 0.8684, 0.5404], ["O", 0.5611, 0.315, 0.5078], ["O", 0.4087, 0.2287, 0.2322], ["O", 0.0993, 0.0891, 0.5994], ["O", 0.2848, 0.7304, 0.7609], ["Be", 0.7139, 0.4227, 0.4936], ["Be", 0.7676, 0.101, 0.3798], ["O", 0.0766, 0.3895, 0.6178], ["O", 0.4938, 0.7098, 0.3555], ["O", 0.4976, 0.1179, 0.4178], ["Be", 0.9163, 0.757, 0.815], ["O", 0.696, 0.3626, 0.2412], ["O", 0.7848, 0.5589, 0.3242], ["H", 0.1209, 0.0769, 0.2325], ["H", 0.8735, 0.7277, 0.2415], ["H", 0.2476, 0.8758, 0.2231], ["H", 0.4394, 0.6592, 0.2188], ["H", 0.9031, 0.6666, 0.8988], ["H", 0.3639, 0.1159, 0.8829], ["H", 0.0077, 0.9413, 0.8708], ["H", 0.1585, 0.6348, 0.906]]}, "definitions": "The barrier for holes is the channel's valence edge less the insulator's, and that for electrons is the insulator's conduction edge less the channel's. By our own rule, the glass's valence edge passes over one filled level for every 20 anions, which in oxides usually puts it 0.2 to 0.7 eV under the highest, and with nitrogen can put it further. Its conduction edge passes over up to as many empty levels that are spread over fewer than ten atoms.", "run_times": ["r²SCAN and HSE06 on the channel in our DFT code, 2 runs (3 to 12 atoms): 8 to 30 s each on 16 vCPUs (AMD EPYC, Intel Xeon).", "melt, quench and vibrations of the glass with PET-MAD, 6 runs (152 atoms): 3,662 to 5,825 s each on 4 vCPUs (AMD EPYC).", "r²SCAN relaxation of the glass in our DFT code, 6 runs (152 atoms): 61 to 230 s each on 16 vCPUs (AMD EPYC, Intel Xeon).", "levels of the glass in our DFT code, once with HSE06 and twice with dielectric-dependent PBE0, 6 runs (152 atoms): 126 to 235 s each on 16 vCPUs (AMD EPYC, Intel Xeon).", "melt and quench of the film with PET-MAD, 16 runs (180 atoms): 1,250 to 4,261 s each on 4 vCPUs (AMD EPYC, Intel Xeon).", "relaxation of the sheet on the film with PET-MAD and D3, 16 runs (216 atoms): 590 to 1,308 s each on 4 vCPUs (AMD EPYC, Intel Xeon).", "r²SCAN+rVV10 relaxation of the stack in our DFT code, 16 runs (216 atoms): 37 to 129 s each on 16 vCPUs (AMD EPYC, Intel Xeon)."]}